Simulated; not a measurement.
{"formula": "BaTb2S4", "space_group": "Pnma", "property": "point defect", "of": {"defect": "Cl on S's site", "site": ["S", "4c", 0.4791, 0.25, 0.2827]}, "method": {"name": "r²SCAN+rVV10 supercell at one k-point, searched from several starting structures in PBEsol, corrected for its size, and set against HSE06's band edges", "program": "VASP 6.6.1, with our DFT code for the band edges and the permittivity, and pydefect 0.10.1 for the correction"}, "notes": ["Charges from +1 to −1 were calculated, in a supercell of 84 atoms whose images lie 12.1 Å apart. There, at one mean-value k-point, away from Γ, VASP relaxed twelve defect structures with PBEsol, and then, with r²SCAN+rVV10, the best at each charge that the defect held. A relaxation stops, often at its first step in the second functional, once it is predicted to gain under 4 meV more in the first or 8 meV in the second, and that gain is counted. One that runs out of steps may have up to 50 meV left. The size correction (after Kumagai and Oba) uses a static permittivity of 13.7 to 15.5 by axis. Of three sites it is on the one that is lowest at a charge of +1, by 0.19 and 0.23 eV in PBEsol. Its other charges were started only there, and on another site its levels may differ. Of the four sites that S has, only three were calculated.", "The remaining notes are on the crystal's structure and ground state.", "Tb is calculated as trivalent, with its 4f electrons held in the core, so their moment and levels are left out. Its PAW file is pslibrary's, regenerated with an added f projector that was set by agreement with VASP.", "The gap in r²SCAN+rVV10 is usually too narrow, but the 4f levels that are left out, above all Pr's and Tb's, can really lie inside a wide gap, and make the real one narrower still."], "caution": "Some of these results are doubtful; see the notes after them.", "structure": {"cell": {"a": 12.22, "b": 4.044, "c": 14.525}, "sites": [["Ba", "4c", 0.2432, 0.25, 0.1614], ["Tb", "4c", 0.0697, 0.25, 0.392], ["Tb", "4c", 0.0781, 0.25, 0.8979], ["S", "4c", 0.0808, 0.25, 0.5781], ["S", "4c", 0.2916, 0.25, 0.8345], ["S", "4c", 0.3737, 0.25, 0.5229], ["S", "4c", 0.4791, 0.25, 0.2827]], "relaxed_in": "r²SCAN+rVV10", "starting_structure": "a calculated one from the Materials Project"}, "values": {"host_band_gap_eV": 2.58, "stable_charges": [1, 0], "transition_levels": [{"charges": "+1/0", "above_valence_band_eV": 2.55, "below_conduction_band_eV": 0.03, "kind": "shallow donor"}], "formation_energy_with_fermi_level_at_valence_band_top_eV": {"+1": -1.99, "0": 0.56}, "formation_energy_with_fermi_level_in_mid_gap_eV": -0.7, "growth_for_these_energies": {"favours_the_defect": "most", "chemical_potentials_from_elements_at_0_K_eV": {"Cl": -3.62, "S": -3.17}, "in_equilibrium_with": ["solid BaCl₂ from the Materials Project", "solid TbS from the Materials Project"]}}, "ground_state": {"method": "r²SCAN+rVV10", "program": "our DFT code", "energy_above_hull_meV_per_atom": 0, "magnetic_order_without_4f_moments": "none"}, "notes_on_the_results": {"notes": ["Aligned by the mean electrostatic potential, HSE06's valence-band top lies 0.36 eV below r²SCAN+rVV10's, and its conduction-band bottom 0.18 eV above r²SCAN+rVV10's, whose gap is 2.04 eV with the supercell's settings. The 4f electrons of Tb are held in the core, so any band edge, level or trapping that they would bring is left out. Unless it is said below, a deep level stays put while those edges move, so its depth changes by that edge's shift.", "The level (+1/0) is shallow: no deeper state of its electron was found by a search that began in PBEsol, and a hydrogen-like model with a calculated band mass of 0.49 free-electron masses binds it by roughly 0.032 eV.", "At a charge of +1, it has 3 Tb at 2.84 to 2.95 Å and 2 Ba at 3.41 to 3.49 Å, where S had 3 Tb at 2.72 to 2.77 Å and 2 Ba at 3.33 to 3.38 Å.", "At a charge of −1 the extra electrons spread widely from each of the search's usual starting structures that settled in PBEsol, whose conduction band lies too low. So four distorted starting structures were relaxed again at a k-point where that band lies 0.69 eV higher. None gave a settled structure with those electrons localised in the gap. A DX centre isn't ruled out.", "Cl₂ is taken as no richer than at 1000 K and 1 bar, and all else is at 0 K. With the Fermi level less than 1.99 eV above the valence-band top its energy is below zero, so it would form until it had pushed the Fermi level back.", "Only the nearest neighbours are listed, so longer bonds may be left out. HSE06 often makes so wide a gap too narrow, by a few tenths of an eV or, in the widest, by over 2 eV, so levels may lie further from one edge or both than is given, and one just inside the true gap may be missed. The edges' error also passes into the formation energies of charged states, and of those with a shallow or localised carrier."], "on_the_method": {"known_error": "Twenty donors' levels were 0.15 eV from measured ones on average, but the seven deeper than 0.1 eV were 0.4 off and the worst 1.4; formation energies were 0.5 eV off for Schottky and Frenkel pairs, nearly all in halides, and a like calculation of neutral oxygen vacancies was 0.8 eV off."}}, "run_times": {"this_property": ["Our DFT code, r²SCAN single point (28 atoms, 12 k-points): 29 s on 4 vCPUs (Intel Xeon).", "Our DFT code, r²SCAN single point (28 atoms, 81 k-points): 12 s on 16 vCPUs (Intel Xeon).", "Our DFT code, r²SCAN single point with band energies (28 atoms, 12 k-points, bands at 45 k-points): 22 s on 16 vCPUs (Intel Xeon).", "Our DFT code, r²SCAN single point with band energies, 2 runs (28 atoms, bands at 4 k-points): 35 s (24 k-points) and 40 s (12 k-points) on 4 vCPUs (Intel Xeon).", "Our DFT code, HSE06 single point (28 atoms, 12 k-points): 2.6 min on 32 vCPUs (Intel Xeon).", "Our DFT code, r²SCAN DFPT Γ-point phonons, permittivity and Born charges with their ground state (28 atoms, 24 k-points, 160-point k-mesh for the field's response in a reduced basis): 34 min on 16 vCPUs (Intel Xeon).", "pydefect, finite-size charge corrections, 11 runs: 2 to 3 s each on 4 vCPUs (AMD EPYC), summing to 32 s.", "Its runs, timed or not, include those on the perfect crystal, and any on an element, but not those behind its hull of competing phases."]}}